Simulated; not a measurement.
{"material": "amorphous SiO₂/largely crystalline HfO₂ with an oxide layer of 50% Ge and 50% Pm", "family": "dipole layers between amorphous silica and largely crystalline hafnia", "design": {"dopant": "Pm", "codopant": "Ge", "share": 50}, "added_cations_1e14_per_cm2": {"Ge": 3.63, "Pm": 3.63}, "method": "Learned potentials made this structure. NEP89 quenched the two films, and PET-MAD relaxed them, and then, with every mass set to 25 u, melted the middle of the stack at 5000 K, held it at 3200 K for 4.5 ps, cooled it to 1400 K in 9 ps and then to 100 K, and relaxed it. r²SCAN in our DFT code at 500 eV (PAW, Γ point, dipole correction) then relaxed it for up to 12 steps, towards 0.12 eV/Å. Atoms tagged 0 stayed where the potentials put them, and those tagged 2 moved as one body. The undoped stacks' and crystalline oxides' values were calculated beforehand in our DFT code, with the same PAW files. A threshold shift is the vacuum step of a blank, which is the same stack with a layer of HfO₂, less this stack's. The learned potential is poor for open 4f shells, so it melted La in place of Pm, and only the DFT relaxation tells the two apart. There Pm is trivalent, with its 4f electrons held in the core, so their levels are left out of the gap.", "check_against_measurements": "This method missed its check: for six elements, differences between mean shifts were 0.32 V off, where 0.25 was allowed and predicting no change gives 0.44. That supports a large change's direction, and not its size. The other quantities are unchecked. No measured shift was compared for Ge. No measured shift was compared for Pm.", "limits": "There is no silicon channel, gate metal or fixed charge, and the layer was put at the interface by hand. The potentials have no explicit long-range electrostatics. PET-MAD's energies favour large dipoles more than r²SCAN's do, so it probably exaggerates differences between layers. The slab's free faces can set its gap. The melt's height is fixed by an assumed volume for each oxide, which the added thickness mostly repeats.", "note": "This is one small glass. Its step scatters from glass to glass by 0.6 to 1.2 V, depending on the layer, so only the mean of many is a prediction. A state's shares are as our DFT code divides it among the atoms, and another division would give other shares.", "caution": "Some of these results are doubtful; see the notes after them.", "zero_of_the_shifts": "The blank only adds HfO₂ to HfO₂, which should shift nothing, yet its vacuum step lies 0.26 ± 0.05 V from that of the stack with no layer, for an unknown cause. So the zero of these shifts is unsure by about that much, and those from the blank were mostly more negative than the measured ones. This layer's mean shift is negative from the blank and positive from the stack with no layer, so the calculation doesn't show which way it moves a threshold.", "threshold_shift_of_all_cells_V": {"mean": -0.233, "standard_error": 0.072, "cells": 126, "mean_from_the_stack_with_no_layer": 0.036}, "r2SCAN": {"vacuum_step_hafnia_less_silica_eV": -0.99, "slab_gap_eV": 3.989, "highest_filled_state_shares": {"Si": 0.0, "O": 0.95, "Hf": 0.05, "Pm": 0.0, "Ge": 0.0}, "lowest_empty_state_shares": {"Si": 0.01, "O": 0.52, "Hf": 0.36, "Pm": 0.01, "Ge": 0.1}, "threshold_shift_V": -1.031, "largest_force_left_eV_per_angstrom": 0.095, "dopants": {"Ge": {"effective_coordination_number": 3.95, "oxygen_bond_angstrom": 1.757, "share_of_its_oxygens_on_Si": 0.07, "share_of_its_oxygens_on_Hf": 0.87}, "Pm": {"effective_coordination_number": 5.22, "oxygen_bond_angstrom": 2.355, "share_of_its_oxygens_on_Si": 0.65, "share_of_its_oxygens_on_Hf": 0.4}}, "Si_O_Si_bridges": 41, "oxygens_on_one_Si": 14, "O_O_bonds": 0}, "structure_from_the_learned_potentials": {"cell_angstrom": [10.5, 10.5, 29.0], "elements": "Si O O Si O O Si O O O O O O O O O O O Si Si O Si O O O O Si Si O O Si O O Si Si O Si O Si Si O O O O Si Si O O O O O O O Si Si O O O Si Si Si O O Si O O O Si O O O Si O Hf Hf O Hf O O O Hf O O Hf O O O O O O Hf Hf Hf O O O O Hf O Hf Hf O O Hf Hf O O Hf O Hf Hf O Hf O Hf O Hf O O O O O Hf O O Hf O O O Hf O O O O O O O O O O O Hf O Hf O Pm Ge O O O O O Ge Ge O Pm O O O Pm O O O Ge Pm O", "tags": "1101100101110010011011110110010001000101000001111001001000110110100010101112221221122122211212112222111212211222211211112211221211212112212211121111111111111111111111", "positions_angstrom": [[5.018, 9.011, 10.853], [3.419, 6.68, 9.629], [6.627, 9.704, 5.272], [8.821, 0.902, 10.635], [6.63, 3.332, 13.276], [6.718, 4.893, 7.466], [4.509, 2.993, 8.18], [5.845, 3.026, 9.168], [7.6, 8.615, 7.564], [9.595, 0.043, 11.729], [4.19, 5.026, 11.636], [7.75, 0.164, 9.6], [5.556, 5.339, 5.129], [1.045, 4.351, 5.79], [4.1, 9.814, 9.756], [8.348, 3.036, 8.13], [1.243, 9.675, 5.403], [7.91, 2.023, 11.426], [9.388, 5.471, 9.996], [0.204, 8.68, 6.18], [4.283, 7.789, 11.633], [4.261, 0.011, 13.242], [1.817, 7.995, 16.296], [7.843, 4.918, 9.819], [4.457, 6.346, 7.249], [5.025, 1.222, 13.998], [3.54, 6.404, 11.222], [7.862, 9.688, 6.349], [9.864, 2.401, 6.093], [9.986, 1.582, 9.699], [4.021, 10.445, 8.289], [7.293, 3.114, 5.681], [2.915, 6.08, 5.156], [0.555, 2.792, 9.684], [3.371, 5.82, 8.312], [4.822, 3.277, 6.6], [7.117, 3.914, 8.71], [8.945, 8.468, 9.747], [1.555, 5.878, 6.046], [8.114, 2.771, 12.893], [3.652, 4.265, 8.729], [3.831, 10.454, 5.169], [1.917, 5.953, 7.627], [3.85, 1.557, 8.378], [6.113, 4.17, 6.128], [0.641, 7.341, 11.617], [6.31, 8.506, 10.003], [9.863, 6.298, 11.368], [5.341, 10.036, 12.067], [1.891, 1.73, 6.022], [5.171, 9.845, 7.307], [0.918, 8.109, 10.202], [8.015, 0.734, 6.838], [0.844, 2.901, 6.526], [5.412, 5.91, 16.521], [9.223, 9.119, 5.671], [2.683, 10.059, 7.454], [0.941, 3.118, 8.14], [10.305, 7.989, 9.031], [7.582, 9.091, 9.183], [2.395, 0.167, 5.967], [1.968, 6.336, 11.792], [5.245, 5.869, 18.161], [8.362, 2.306, 6.659], [10.333, 4.183, 10.163], [4.749, 7.971, 5.25], [0.517, 7.113, 5.788], [4.431, 6.442, 5.635], [9.909, 6.408, 8.751], [0.293, 8.938, 7.787], [10.402, 10.235, 15.524], [5.069, 9.499, 5.708], [0.572, 8.222, 12.912], [6.264, 1.799, 19.734], [0.836, 1.78, 19.706], [3.709, 9.085, 22.051], [4.827, 7.337, 22.34], [6.192, 0.334, 23.813], [10.476, 5.456, 18.118], [3.708, 5.59, 22.052], [4.824, 0.336, 22.338], [0.022, 3.773, 20.106], [2.996, 0.649, 12.474], [7.49, 9.079, 23.441], [3.709, 2.088, 22.05], [0.021, 9.149, 18.168], [8.96, 5.583, 22.052], [6.236, 2.08, 21.854], [8.634, 0.33, 23.863], [1.514, 4.703, 15.298], [1.126, 6.083, 16.601], [2.242, 9.084, 23.445], [3.333, 8.89, 19.93], [3.385, 3.838, 23.864], [5.735, 9.718, 16.318], [5.078, 3.791, 20.015], [8.634, 3.828, 23.862], [4.824, 3.838, 22.338], [8.639, 7.332, 23.869], [7.487, 2.079, 23.439], [4.031, 3.971, 18.224], [4.845, 7.417, 20.285], [3.185, 2.575, 16.624], [2.239, 2.086, 23.44], [3.894, 8.815, 16.13], [0.943, 3.836, 23.814], [8.961, 9.079, 22.051], [3.464, 0.896, 18.181], [7.773, 3.023, 19.412], [10.078, 7.331, 22.343], [10.074, 3.831, 22.339], [0.99, 9.074, 21.861], [7.489, 5.58, 23.441], [9.96, 0.313, 20.251], [9.1, 8.983, 19.596], [3.391, 7.338, 23.871], [1.046, 5.844, 19.775], [10.155, 7.286, 20.231], [5.074, 4.336, 16.303], [7.315, 10.478, 19.033], [6.238, 9.078, 21.857], [6.197, 7.332, 23.814], [9.604, 1.701, 15.88], [2.448, 5.225, 18.1], [6.193, 3.834, 23.812], [2.239, 5.586, 23.444], [4.7, 0.436, 20.159], [0.986, 2.08, 21.856], [8.08, 8.439, 17.542], [9.15, 3.833, 18.323], [6.237, 5.581, 21.856], [0.827, 2.173, 14.775], [0.987, 5.58, 21.858], [2.118, 0.116, 19.504], [8.613, 3.389, 16.449], [3.385, 0.337, 23.863], [8.959, 2.079, 22.048], [7.914, 0.753, 16.538], [0.948, 7.331, 23.819], [0.943, 0.336, 23.814], [4.041, 9.308, 18.154], [6.423, 6.206, 19.809], [7.588, 7.682, 19.996], [10.075, 0.33, 22.339], [2.672, 2.573, 19.106], [0.965, 4.163, 12.56], [0.888, 9.478, 16.732], [8.493, 1.758, 14.152], [2.199, 7.396, 19.602], [9.332, 3.801, 12.819], [3.056, 3.33, 13.691], [6.845, 6.429, 15.954], [2.284, 3.073, 15.225], [7.114, 9.942, 17.346], [7.93, 5.632, 18.283], [6.298, 2.377, 15.489], [5.241, 2.002, 17.985], [9.75, 6.688, 16.037], [10.413, 2.118, 17.892], [4.584, 2.83, 12.059], [4.28, 6.893, 15.947], [2.397, 10.459, 16.638], [1.678, 2.675, 10.833], [8.27, 6.748, 16.923], [0.806, 10.453, 13.134], [3.749, 9.357, 14.248]]}, "structure_after_r2SCAN": {"cell_angstrom": [10.5, 10.5, 29.0], "elements": "Si O O Si O O Si O O O O O O O O O O O Si Si O Si O O O O Si Si O O Si O O Si Si O Si O Si Si O O O O Si Si O O O O O O O Si Si O O O Si Si Si O O Si O O O Si O O O Si O Hf Hf O Hf O O O Hf O O Hf O O O O O O Hf Hf Hf O O O O Hf O Hf Hf O O Hf Hf O O Hf O Hf Hf O Hf O Hf O Hf O O O O O Hf O O Hf O O O Hf O O O O O O O O O O O Hf O Hf O Pm Ge O O O O O Ge Ge O Pm O O O Pm O O O Ge Pm O", "tags": "1101100101110010011011110110010001000101000001111001001000110110100010101112221221122122211212112222111212211222211211112211221211212112212211121111111111111111111111", "positions_angstrom": [[5.014, 8.954, 10.833], [3.393, 6.665, 9.636], [6.627, 9.704, 5.272], [8.778, 0.919, 10.568], [6.475, 3.292, 13.139], [6.718, 4.893, 7.466], [4.509, 2.993, 8.18], [5.842, 3.024, 9.158], [7.6, 8.615, 7.564], [9.573, 0.12, 11.687], [4.201, 4.972, 11.581], [7.699, 0.139, 9.578], [5.556, 5.339, 5.129], [1.045, 4.351, 5.79], [4.104, 9.766, 9.732], [8.348, 3.036, 8.13], [1.243, 9.675, 5.403], [7.849, 2.074, 11.271], [9.363, 5.476, 9.988], [0.204, 8.68, 6.18], [4.279, 7.739, 11.625], [4.173, -0.017, 13.122], [1.607, 7.797, 16.032], [7.821, 4.935, 9.812], [4.457, 6.346, 7.249], [4.859, 1.206, 13.925], [3.536, 6.35, 11.223], [7.862, 9.688, 6.349], [9.864, 2.401, 6.093], [9.937, 1.557, 9.593], [4.021, 10.445, 8.289], [7.293, 3.114, 5.681], [2.915, 6.08, 5.156], [0.499, 2.766, 9.655], [3.371, 5.82, 8.312], [4.822, 3.277, 6.6], [7.117, 3.914, 8.71], [8.952, 8.481, 9.753], [1.555, 5.878, 6.046], [7.986, 2.79, 12.756], [3.652, 4.265, 8.729], [3.831, 10.454, 5.169], [1.917, 5.953, 7.627], [3.85, 1.557, 8.378], [6.113, 4.17, 6.128], [0.669, 7.322, 11.599], [6.311, 8.447, 9.992], [9.889, 6.272, 11.361], [5.325, 10.0, 12.03], [1.891, 1.73, 6.022], [5.171, 9.845, 7.307], [0.935, 8.074, 10.176], [8.015, 0.734, 6.838], [0.844, 2.901, 6.526], [5.185, 5.698, 16.197], [9.223, 9.119, 5.671], [2.683, 10.059, 7.454], [0.941, 3.118, 8.14], [10.301, 7.985, 9.027], [7.572, 9.066, 9.182], [2.395, 0.167, 5.967], [1.956, 6.267, 11.793], [5.017, 5.676, 17.839], [8.362, 2.306, 6.659], [10.285, 4.169, 10.127], [4.749, 7.971, 5.25], [0.517, 7.113, 5.788], [4.431, 6.442, 5.635], [9.881, 6.411, 8.741], [0.293, 8.938, 7.787], [10.238, 10.076, 15.218], [5.069, 9.499, 5.708], [0.603, 8.24, 12.858], [6.052, 1.588, 19.429], [0.63, 1.558, 19.422], [3.494, 8.858, 21.756], [4.611, 7.109, 22.045], [5.976, 0.106, 23.518], [10.246, 5.258, 17.856], [3.492, 5.363, 21.757], [4.609, 0.108, 22.042], [-0.197, 3.552, 19.831], [2.955, 0.635, 12.289], [7.275, 8.852, 23.146], [3.494, 1.86, 21.755], [-0.207, 8.971, 17.858], [8.744, 5.355, 21.757], [6.02, 1.852, 21.559], [8.419, 0.102, 23.568], [1.206, 4.524, 15.024], [0.905, 5.899, 16.349], [2.026, 8.856, 23.15], [3.11, 8.67, 19.637], [3.17, 3.61, 23.569], [5.549, 9.395, 16.052], [4.859, 3.584, 19.719], [8.419, 3.601, 23.567], [4.608, 3.611, 22.043], [8.424, 7.104, 23.574], [7.271, 1.851, 23.144], [3.808, 3.767, 17.925], [4.612, 7.186, 19.993], [2.904, 2.428, 16.392], [2.023, 1.858, 23.145], [3.693, 8.59, 15.866], [0.727, 3.609, 23.519], [8.745, 8.852, 21.756], [3.259, 0.695, 17.908], [7.551, 2.84, 19.174], [9.863, 7.104, 22.048], [9.859, 3.603, 22.044], [0.774, 8.847, 21.566], [7.274, 5.353, 23.146], [9.743, 0.092, 19.959], [8.885, 8.756, 19.298], [3.175, 7.111, 23.576], [0.829, 5.633, 19.493], [9.941, 7.07, 19.938], [4.882, 4.112, 16.0], [7.099, 10.283, 18.72], [6.022, 8.85, 21.562], [5.982, 7.104, 23.519], [9.424, 1.497, 15.633], [2.218, 5.009, 17.815], [5.977, 3.607, 23.517], [2.023, 5.359, 23.149], [4.492, 0.235, 19.866], [0.77, 1.852, 21.561], [7.881, 8.215, 17.264], [8.933, 3.633, 18.077], [6.021, 5.354, 21.561], [0.656, 1.969, 14.484], [0.772, 5.352, 21.563], [1.908, -0.097, 19.227], [8.37, 3.176, 16.227], [3.169, 0.11, 23.568], [8.743, 1.851, 21.753], [7.704, 0.534, 16.217], [0.732, 7.103, 23.524], [0.728, 0.108, 23.518], [3.815, 9.1, 17.87], [6.191, 5.986, 19.508], [7.362, 7.452, 19.703], [9.859, 0.103, 22.044], [2.462, 2.358, 18.842], [0.813, 4.165, 12.426], [0.689, 9.284, 16.434], [8.293, 1.707, 13.963], [1.965, 7.195, 19.269], [9.192, 3.827, 12.747], [2.835, 3.304, 13.484], [6.622, 6.221, 15.649], [2.058, 2.932, 14.982], [6.924, 9.718, 17.038], [7.701, 5.409, 17.987], [6.246, 2.293, 15.307], [5.043, 1.806, 17.665], [9.537, 6.484, 15.773], [10.204, 1.921, 17.609], [4.45, 2.81, 12.055], [4.038, 6.659, 15.608], [2.19, 10.273, 16.371], [1.579, 2.654, 10.837], [8.041, 6.527, 16.626], [0.821, 10.45, 12.975], [3.564, 9.314, 14.052]]}, "notes_on_the_results": {"known_limit": "Where our DFT code holds a lanthanide's 4f shell in the core, it uses pslibrary's PAW files with an added f projector. That projector was set by agreement with VASP, so a repeat in VASP isn't wholly independent. "}, "run_times": ["melt and quench of 2 cells with the learned potential PET-MAD, 64 runs (166 atoms): 2,229 to 7,440 s each on 4 vCPUs (AMD EPYC, Intel Xeon).", "r²SCAN relaxation in our DFT code, 127 runs (166 atoms): 146 to 2,264 s each on 16 vCPUs (AMD EPYC, Intel Xeon).", "HSE06 single point in our DFT code, 4 runs (166 atoms): 524 to 1,050 s each on 16 vCPUs (AMD EPYC, Intel Xeon)."]}